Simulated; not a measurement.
{"reaction": "[Sc(H₂O)₇]³⁺ + H₃SiO₄⁻ ⇌ [Sc(H₃SiO₄)(H₂O)₅]²⁺ + 2 H₂O", "what": "Binding of H₃SiO₄⁻, to give Sc(III) with 1 × silicate, at a net charge of +2", "ligand": {"name": "silicate", "as_a_neutral_molecule": "H₄SiO₄", "SMILES_without_its_movable_protons,_and_with_its_donors_numbered": "[O-:1][Si]([O-:2])([O-:3])[O-:4]"}, "about": "An equilibrium in water at 25 °C and infinite dilution, of the sort that decides what wet etches, cleans and polishes dissolve and keep in solution. A complex here has one central atom, and is given in its lowest form found, with whatever number of bound waters that has. Ions and ligands are crossed to fill series, so many of these species would really precipitate, polymerise or react further, or form too slowly to be seen, and none of that is considered.", "series": ["Binding of H₃SiO₄⁻, to give M(III) with 1 × silicate, at a net charge of +2", "Binding of L, with a charge of −1, to give Sc(III) with 1 × L, at a net charge of +2", "Binding of H₃SiO₄⁻, to give Sc(III) with n × silicate, at a net charge of +3 − n"], "method": {"solvent": "There are two models of the water, both inside a continuum. The fuller one gives each solute 12 explicit outer waters, beyond any that are bound to its centre. The other has no outer waters. The continuum has no hydrogen bonds, and hydrates small or highly charged ions too weakly, so without outer waters a reaction that neutralises charge is often too favourable by many powers of ten.", "structures": "The learned potential OrbMol-v2, with a cheap continuum and corrections from DFT, searched the number of bound waters, the donors, the protons' places, the shape and the conformation. The lowest forms were then relaxed in B3LYP-D4 by PySCF, in C-PCM water with SMD's radii, with def2-SVP on H to F, def2-TZVP on heavier atoms (less the main groups' f functions), and diffuse functions on N, chalcogens and halogens. They were ranked by their free energy in ωB97M-V, the main method, less 8 kJ/mol for each bound water, which is our estimate of its gain from outer waters. The lowest was given outer waters, as were any close second and any likely form with one or two more bound waters, which may last only among outer ones. The lowest of those was then taken, by that method and the potential's vibrations, or by DFT's own where those were in doubt. It's used in every method. The model with no outer waters uses the form from which that cluster was begun, which needn't be its own lowest. Except under its clusters, a species is described below as it is with no outer waters.", "outer_waters": "The learned potential searched about 250 arrangements of the outer waters on that form, and B3LYP-D4 relaxed the whole of the likeliest cluster in which the solute keeps its protons and ligands. Its vibrations are from one-sided differences of DFT's forces, less the potential's estimate of their anharmonic error. A solute X has the chemical potential of X(H₂O)₁₂, less that of (H₂O)₁₂ at a twelfth of the liquid's concentration. One minimum so stands for the liquid's many arrangements. Bound waters may come off as it relaxes, which leaves more than 12 outer ones, and those further ones are subtracted at water's own chemical potential. The solute's conformation isn't searched again among the waters, so it may keep an inner hydrogen bond that they would really open. A free ligand, or an ion with only water's ligands, usually has the mean of two or three independent searches. Any CCSD(T) value with outer waters is ωB97M-V's, plus what CCSD(T) changes in the reaction without them, in which each proton is for this counted as H₃O⁺ less H₂O. There is none if a species has another form among the waters.", "free_energies": "All methods share the terms for nuclear motion: a rigid rotor with B3LYP-D4's unscaled harmonic vibrations, from differences of its forces, with Grimme's free-rotor entropy for modes under about 100 cm⁻¹. Small imaginary wavenumbers, which waters' nearly free turns often give, count as real. The terms include the spin's multiplicity and the symmetry number, which for a complex and its clusters is that of its donors on the nearest ideal polyhedron, halved if it's chiral and its ligand isn't. A linear complex has the whole molecule's, if that is larger. Other forms, conformers and orbital degeneracy aren't counted. Solutes are at 1 mol/L, and water is the pure liquid.", "energies": "Final energies are single points by PySCF, in the def2-TZVPD basis with density fitting, in SMD's continuum of water at 25 °C, with SMD18's radii for Br and I and at least 2 Å for each metal. Elements past Kr have def2's scalar-relativistic core potentials, and there is no other relativity, no spin–orbit coupling and no counterpoise correction. The second continuum is C-PCM, with 1.2 times the van der Waals radii (1.32 Å for H, and at least 2.4 Å for metals) and no surface tensions. The values in a vacuum are on the same structures. There most ions with two or more negative charges don't bind their last electrons, which only the basis holds in. CCSD(T) is a composite estimate of its basis limit in a vacuum, with ωB97M-V's solvation energy added: Hartree–Fock in quadruple zeta, MP2's correlation extrapolated from triple and quadruple zeta (both by PySCF), and Psi4's DLPNO-CCSD(T) less its local MP2 in triple zeta, with its normal cut-offs, but for a tight one on pairs and looser ones on triples. The bases are jun-cc-pV(n+d)Z for H, B to F and Al to Cl, cc-pwCVnZ for the d block, and aug-cc-pwCVnZ less its highest diffuse shell for the heavier p block, with core potentials from Cu on. The d block's outer cores and the heavier p block's d shells are correlated, and other cores are frozen. On 14 small reactions of ours, the local approximation was 0.014 eV (0.6% of their mean size) from canonical CCSD(T) on average, and at most 0.04 eV (3%), and bound every complex a little too weakly.", "water": "With outer waters, a water molecule's chemical potential is the step from (H₂O)₁₂ to (H₂O)₁₃, by the means of about 16 searches of each. Without them, it's that of one molecule in the continuum, at 55.34 mol/L.", "properties": "Charges, spins and Wiberg's bond orders are of ωB97M-V's orbitals in SMD, in intrinsic atomic orbitals that are built on the free atoms' Hartree–Fock orbitals. The frontier levels are that calculation's too, where the lowest empty one is often a diffuse state, and the dipole is about the centre of mass.", "tests": "Of 464 species that were searched again with twice the starts, 13 came out over 14 kJ/mol lower with outer waters, which is 2.5 powers of ten in a constant, and 13 as much higher. The largest fall was 25 kJ/mol. Of 925 searches of outer waters on ions that had several, 1 ended over 25 kJ/mol above their middle one, or the lower of two. Such a stray is left out, but wouldn't be noticed in a complex with a ligand, which nearly always has only one. In 189 reactions with no outer waters, ωB97M-V/def2-QZVPPD was 2.9 kJ/mol from the main method on average (4.2% of their free energies' mean size). In 189 reactions with no outer waters, ωB97M-V by Psi4 was 0.9 kJ/mol from the main method on average (1.3% of their free energies' mean size).", "runs": "The runs below include those on rival forms, whose warnings needn't apply to the forms that are used."}, "results": [{"model": "with 12 outer waters", "equation": "[Sc(H₂O)₇]³⁺ + H₃SiO₄⁻ ⇌ [Sc(H₃SiO₄)(H₂O)₅]²⁺ + 2 H₂O", "known_error": "Against 553 binding constants that were measured, or follow from measured constants, ωB97M-V's values with 12 outer waters were 2.5 powers of ten off on average (50% of their mean size), with a mean error of +1.8. The other methods' average misses were: PBE0-D3(BJ) 3.3, r²SCAN-D4 2.9, CCSD(T) 2.5 (on 131). Between like-charged cases that differ only in the ion or the ligand, the 2741 changes were off by 67% of their measured mean size, and 92% of the 1754 of a power of ten or more had the right sign. Within one oxidation state, the 2708 changes were off by 67% of their measured mean size, and 92% of the 1736 of a power of ten or more had the right sign. The check of ωB97M-V, whose marks were 2 powers of ten, 50% and 85%, was missed. For the 270 with a ligand that we class, like this one, as binding by one donor, the mean error was +0.3, with a standard deviation of 1.9. For the 51 with this case's charges, the mean error was +0.3, with a standard deviation of 2.1. For the 7 with this ion, the mean error was +0.7, with a standard deviation of 2.4. For the 5 with this ligand, the mean error was −0.6, with a standard deviation of 1.7.", "scatter": "Independent searches of one solute's outer waters scatter by about 6 kJ/mol, which here is a standard deviation of about 1.4 in the value.", "log₁₀ K of binding": {"ωB97M-V": 7.5, "PBE0-D3(BJ)": 9.2, "r²SCAN-D4": 6.5, "CCSD(T)": 8.5}, "agreement": "The 4 methods agree in sign, and span 2.7, or 36% of ωB97M-V's value. They share the structures and the model of the water, whose errors aren't in that spread."}, {"model": "with no outer waters", "equation": "[Sc(H₂O)₇]³⁺ + H₃SiO₄⁻ ⇌ [Sc(H₃SiO₄)(H₂O)₅]²⁺ + 2 H₂O", "known_error": "Against 553 binding constants that were measured, or follow from measured constants, ωB97M-V's values with no outer waters were 9.3 powers of ten off on average (185% of their mean size), with a mean error of +9.3. The other methods' average misses were: PBE0-D3(BJ) 10.0, r²SCAN-D4 10.1, LC-ωPBE-D3(BJ) 10.4, CCSD(T) 9.1 (on 188). Between like-charged cases that differ only in the ion or the ligand, the 2741 changes were off by 121% of their measured mean size, and 93% of the 1754 of a power of ten or more had the right sign. Within one oxidation state, the 2708 changes were off by 120% of their measured mean size, and 93% of the 1736 of a power of ten or more had the right sign. The check of ωB97M-V, whose marks were 2 powers of ten, 50% and 85%, was missed. For the 270 with a ligand that we class, like this one, as binding by one donor, the mean error was +6.9, with a standard deviation of 5.1. For the 51 with this case's charges, the mean error was +10.5, with a standard deviation of 5.4. For the 7 with this ion, the mean error was +13.3, with a standard deviation of 3.9. For the 5 with this ligand, the mean error was +8.7, with a standard deviation of 4.0.", "log₁₀ K of binding": {"ωB97M-V": 19.6, "PBE0-D3(BJ)": 21.5, "r²SCAN-D4": 20.1, "LC-ωPBE-D3(BJ)": 21.4, "CCSD(T)": 20.6}, "agreement": "The 5 methods agree in sign, and span 1.9, or 10% of ωB97M-V's value. They share the structures and the model of the water, whose errors aren't in that spread.", "in_another_continuum": {"ωB97M-V in C-PCM": 29.4}}], "free_energy's_parts_kJ_per_mol": {"ωB97M-V energy in a vacuum": -1299.2, "ωB97M-V SMD solvation": 1213.6, "B3LYP-D4 nuclear motion, with spin and symmetry": -26.3, "total with no outer waters": -111.9, "ωB97M-V change to the model with outer waters": 69.0, "total with 12 outer waters": -42.9}, "species": [{"species": "[Sc(H₂O)₇]³⁺", "spin": "singlet", "coordination_number": 7, "shape": "capped octahedral", "bonds_to_the_centre": [{"donor": "H₂O", "B3LYP-D4_lengths_Å": [2.16, 2.173, 2.178, 2.189, 2.195, 2.199, 2.212], "ωB97M-V_bond_orders": [0.38, 0.36, 0.37, 0.35, 0.35, 0.35, 0.33]}], "ωB97M-V_charges_e": {"Sc": 1.55, "H₂O, on average": 0.21}, "most_positive_proton": {"on": "O", "ωB97M-V_charge_e": 0.447, "B3LYP-D4_bond_length_Å": 0.972}, "ωB97M-V_levels_eV": {"highest filled": -12.753, "lowest empty": 0.235}, "ωB97M-V_dipole_D": 4.63, "ωB97M-V_SMD_solvation_energy_kJ_per_mol": -1905.3, "CCSD_T1_diagnostic": 0.0109, "B3LYP-D4_zero_point_energy_kJ_per_mol": 456.4, "symmetry_number": 3, "searched": {"relaxations by the learned potential": 264, "constitutions ranked by DFT": 11, "forms that DFT began to relax": 6}, "other_forms": [{"form": "[Sc(H₂O)₈]³⁺", "spin": "singlet", "shape": "square antiprismatic", "donors": {"H₂O": 8}, "free_energy_above_it_with_no_outer_waters_kJ_per_mol": {"ωB97M-V": 6.5, "PBE0-D3(BJ)": 12.3, "r²SCAN-D4": 4.6, "LC-ωPBE-D3(BJ)": 13.4}}, {"form": "[Sc(H₂O)₆]³⁺", "spin": "singlet", "shape": "octahedral", "donors": {"H₂O": 6}, "free_energy_above_it_with_no_outer_waters_kJ_per_mol": {"ωB97M-V": -2.6, "PBE0-D3(BJ)": -6.2, "r²SCAN-D4": 3.5, "LC-ωPBE-D3(BJ)": -10.1}}], "forms_compared_with_outer_waters": {"about": "Each is from its own search, and as DFT left it. Their free energies are by ωB97M-V and the learned potential's vibrations, and are unsure by about 10 kJ/mol. ", "forms": [{"form": "[Sc(H₂O)₇]³⁺", "spin": "singlet", "shape": "capped trigonal prismatic", "donors": {"H₂O": 7}, "free_energy_kJ_per_mol": 0}, {"form": "[Sc(H₂O)₈]³⁺", "spin": "singlet", "shape": "square antiprismatic", "donors": {"H₂O": 8}, "free_energy_kJ_per_mol": 9}]}, "its_clusters_with_outer_waters": [{"hydrogen_bonds_given_to_the_outer_waters": 12, "hydrogen_bonds_taken_from_them": 1, "ωB97M-V_charge_on_them_e": 0.93, "B3LYP-D4_bonds_to_the_centre_Å": {"H₂O": [2.141, 2.158, 2.164, 2.188, 2.199, 2.228, 2.256]}, "ωB97M-V_chemical_potential_less_that_with_no_outer_waters_kJ_per_mol": -60.4}, {"hydrogen_bonds_given_to_the_outer_waters": 13, "hydrogen_bonds_taken_from_them": 3, "ωB97M-V_charge_on_them_e": 0.87, "B3LYP-D4_bonds_to_the_centre_Å": {"H₂O": [2.143, 2.181, 2.2, 2.211, 2.22, 2.227, 2.238]}, "ωB97M-V_chemical_potential_less_that_with_no_outer_waters_kJ_per_mol": -45.9}]}, {"species": "H₃SiO₄⁻", "spin": "singlet", "the_ligands'_movable_protons_are_on": {"O": 3}, "most_positive_proton": {"on": "O", "ωB97M-V_charge_e": 0.409, "B3LYP-D4_bond_length_Å": 0.968}, "ωB97M-V_most_negative_donor's_charge_e": -1.24, "ωB97M-V_levels_eV": {"highest filled": -9.673, "lowest empty": 0.75}, "ωB97M-V_dipole_D": 2.56, "ωB97M-V_SMD_solvation_energy_kJ_per_mol": -328.1, "CCSD_T1_diagnostic": 0.0133, "B3LYP-D4_zero_point_energy_kJ_per_mol": 118.1, "symmetry_number": 3, "searched": {"relaxations by the learned potential": 176, "constitutions ranked by DFT": 1, "forms that DFT began to relax": 5}, "its_clusters_with_outer_waters": [{"hydrogen_bonds_given_to_the_outer_waters": 3, "hydrogen_bonds_taken_from_them": 6, "ωB97M-V_charge_on_them_e": -0.26, "ωB97M-V_chemical_potential_less_that_with_no_outer_waters_kJ_per_mol": -28.3}, {"hydrogen_bonds_given_to_the_outer_waters": 3, "hydrogen_bonds_taken_from_them": 6, "ωB97M-V_charge_on_them_e": -0.26, "ωB97M-V_chemical_potential_less_that_with_no_outer_waters_kJ_per_mol": -24.0}, {"hydrogen_bonds_given_to_the_outer_waters": 3, "hydrogen_bonds_taken_from_them": 6, "ωB97M-V_charge_on_them_e": -0.25, "ωB97M-V_chemical_potential_less_that_with_no_outer_waters_kJ_per_mol": -29.5}]}, {"species": "[Sc(H₃SiO₄)(H₂O)₅]²⁺", "spin": "singlet", "coordination_number": 6, "shape": "octahedral", "opposite_each_other": ["H₂O and H₂O", "H₂O and H₂O", "H₂O and O of H₃SiO₄"], "bonds_to_the_centre": [{"donor": "O of H₃SiO₄", "B3LYP-D4_lengths_Å": [1.937], "ωB97M-V_bond_orders": [0.78]}, {"donor": "H₂O", "B3LYP-D4_lengths_Å": [2.157, 2.161, 2.166, 2.168, 2.2], "ωB97M-V_bond_orders": [0.37, 0.37, 0.36, 0.36, 0.33]}], "ωB97M-V_charges_e": {"Sc": 1.48, "H₃SiO₄": -0.45, "H₂O, on average": 0.2}, "the_ligands'_movable_protons_are_on": {"O": 3}, "most_positive_proton": {"on": "O", "ωB97M-V_charge_e": 0.449, "B3LYP-D4_bond_length_Å": 0.972}, "ωB97M-V_levels_eV": {"highest filled": -11.287, "lowest empty": 0.272}, "ωB97M-V_dipole_D": 22.45, "ωB97M-V_SMD_solvation_energy_kJ_per_mol": -958.2, "CCSD_T1_diagnostic": 0.013, "B3LYP-D4_zero_point_energy_kJ_per_mol": 441.0, "symmetry_number": 4, "searched": {"relaxations by the learned potential": 220, "constitutions ranked by DFT": 18, "forms that DFT began to relax": 9}, "other_forms": [{"form": "[Sc(H₃SiO₄)(H₂O)₆]²⁺", "spin": "singlet", "shape": "capped trigonal prismatic", "donors": {"O of H₃SiO₄": 1, "H₂O": 6}, "the_ligands'_movable_protons_are_on": {"O": 3}, "free_energy_above_it_with_no_outer_waters_kJ_per_mol": {"ωB97M-V": 10.6, "PBE0-D3(BJ)": 15.7, "r²SCAN-D4": 7.2, "LC-ωPBE-D3(BJ)": 18.8}}, {"form": "[Sc(H₃SiO₄)(H₂O)₇]²⁺", "spin": "singlet", "shape": "dodecahedral", "donors": {"O of H₃SiO₄": 1, "H₂O": 7}, "the_ligands'_movable_protons_are_on": {"O": 3}, "free_energy_above_it_with_no_outer_waters_kJ_per_mol": {"ωB97M-V": 30.1, "PBE0-D3(BJ)": 41.4, "r²SCAN-D4": 25.4, "LC-ωPBE-D3(BJ)": 45.1}}], "B3LYP-D4_harmonic_wavenumbers_cm⁻¹": "41i 26i 31 68 75 87 93 104 107 114 126 134 146 155 162 174 186 193 203 220 230 237 249 251 270 323 326 341 346 368 382 396 400 416 485 502 512 527 544 590 738 777 795 837 863 897 939 1000 1565 1566 1567 1572 1591 3361 3743 3744 3746 3748 3802 3811 3815 3818 3821 3822 3823 3824", "B3LYP-D4_atoms_Å": "Sc 0.000 0.000 0.000; O 0.048 -0.025 1.936; Si -0.038 0.830 3.293; O 1.363 0.898 4.141; O -0.511 2.336 2.783; O -1.066 0.224 4.415; O 0.482 -2.090 -0.259; O 0.136 0.250 -2.181; O -2.056 -0.602 -0.335; O -0.763 2.014 0.131; O 2.067 0.638 -0.101; H 2.158 1.215 3.687; H -0.637 3.056 3.418; H -1.990 0.080 4.162; H 0.811 -2.461 -1.094; H 0.844 -2.636 0.458; H -0.651 0.268 -2.749; H 0.825 0.758 -2.640; H -2.748 0.041 -0.562; H -2.285 -1.435 -0.780; H -0.573 2.714 -0.513; H -0.726 2.403 1.041; H 2.503 1.017 0.680; H 2.458 1.069 -0.879", "forms_compared_with_outer_waters": {"about": "Each is from its own search, and as DFT left it. Their free energies are by ωB97M-V and the learned potential's vibrations, and are unsure by about 10 kJ/mol. ", "forms": [{"form": "[Sc(H₃SiO₄)(H₂O)₅]²⁺", "spin": "singlet", "shape": "octahedral", "donors": {"O of H₃SiO₄": 1, "H₂O": 5}, "the_ligands'_movable_protons_are_on": {"O": 3}, "free_energy_kJ_per_mol": 0}, {"form": "[Sc(H₃SiO₄)(H₂O)₆]²⁺", "spin": "singlet", "shape": "pentagonal bipyramidal", "donors": {"O of H₃SiO₄": 1, "H₂O": 6}, "the_ligands'_movable_protons_are_on": {"O": 3}, "free_energy_kJ_per_mol": 4}, {"form": "[Sc(H₃SiO₄)(H₂O)₆]²⁺", "spin": "singlet", "shape": "capped octahedral", "donors": {"O of H₃SiO₄": 1, "H₂O": 6}, "the_ligands'_movable_protons_are_on": {"O": 3}, "free_energy_kJ_per_mol": 13}]}, "its_clusters_with_outer_waters": [{"hydrogen_bonds_given_to_the_outer_waters": 11, "hydrogen_bonds_taken_from_them": 4, "ωB97M-V_charge_on_them_e": 0.75, "B3LYP-D4_bonds_to_the_centre_Å": {"O of H₃SiO₄": [1.956], "H₂O": [2.135, 2.141, 2.176, 2.187, 2.248]}, "ωB97M-V_chemical_potential_less_that_with_no_outer_waters_kJ_per_mol": -29.5}], "the_first_cluster's_B3LYP-D4_atoms_Å": "Sc 0.000 0.000 0.000; O -0.153 -0.190 1.941; Si -0.404 0.560 3.337; O 0.949 0.680 4.254; O -0.978 2.070 2.942; O -1.456 -0.201 4.344; O 0.802 -1.948 -0.347; O 0.263 0.544 -2.165; O -1.879 -0.821 -0.616; O -1.008 1.914 0.233; O 1.973 0.929 0.165; H 1.707 1.095 3.782; H -1.571 2.548 3.584; H -2.324 -0.449 3.993; H 0.923 -2.186 -1.297; H 1.579 -2.310 0.173; H -0.541 0.958 -2.583; H 0.980 1.205 -2.308; H -2.592 -0.161 -0.823; H -1.918 -1.539 -1.310; H -0.795 2.699 -0.334; H -1.091 2.197 1.174; H 2.247 1.302 1.051; H 2.138 1.640 -0.507; O 2.006 2.638 -1.905; H 1.246 3.265 -1.852; H 2.710 3.074 -2.407; O -2.547 3.330 4.697; H -2.352 4.279 4.761; H -3.489 3.287 4.470; O 0.718 -2.042 -3.061; H 0.662 -1.062 -2.993; H 1.373 -2.241 -3.746; O -6.208 1.339 -0.675; H -6.578 2.228 -0.553; H -6.496 0.845 0.109; O -1.863 -2.754 -2.459; H -2.487 -2.608 -3.187; H -0.970 -2.600 -2.845; O 2.677 1.962 2.521; H 2.210 2.838 2.485; H 3.620 2.152 2.642; O -1.845 1.920 -3.106; H -2.603 1.691 -2.513; H -2.178 1.888 -4.015; O -0.452 3.779 -1.628; H -0.768 4.694 -1.604; H -0.996 3.310 -2.304; O -3.514 1.251 -1.079; H -4.483 1.317 -0.891; H -3.046 1.766 -0.397; O 0.961 4.044 2.393; H 0.828 4.317 1.472; H 0.222 3.423 2.578; O 2.896 -2.758 1.041; H 3.534 -2.094 0.676; H 3.245 -3.625 0.783; O 4.298 -0.671 -0.015; H 3.499 -0.102 -0.053; H 4.545 -0.819 -0.940"}], "run_times": ["a search by a learned potential (OrbMol-v2, with a cheap continuum), with single points by B3LYP-D4 in C-PCM water in PySCF, 3 runs (3 to 28 atoms): 18 to 490 s each on 8 vCPUs (AMD EPYC).", "relaxation of the likeliest forms by B3LYP-D4 in C-PCM water, in PySCF (28 atoms): 614 s on 8 vCPUs (AMD EPYC).", "a search by a learned potential (OrbMol-v2, with a cheap continuum), with single points and forces by B3LYP-D4 in C-PCM water in PySCF (28 atoms): 324 s on 8 vCPUs (AMD EPYC).", "relaxation of the likeliest forms by B3LYP-D4 in C-PCM water, in PySCF, 2 runs (3 to 8 atoms): 17 to 177 s each on 4 vCPUs (AMD EPYC).", "vibrations by B3LYP-D4 in C-PCM water, in PySCF, 2 runs (3 to 8 atoms): 5 to 91 s each on 4 vCPUs (AMD EPYC).", "def2-TZVPD single points in PySCF, in four functionals in SMD water, and in ωB97M-V also in C-PCM and a vacuum, 9 runs (3 to 25 atoms): 11 to 797 s each on 4 vCPUs (AMD EPYC, Intel Xeon).", "vibrations by B3LYP-D4 in C-PCM water, in PySCF, 6 runs (19 to 30 atoms): 213 to 1,774 s each on 16 vCPUs (AMD EPYC, Intel Xeon).", "a search of outer waters by a learned potential (OrbMol-v2, with a cheap continuum), 11 runs (44 to 66 atoms): 609 to 1,757 s each on 32 vCPUs (AMD EPYC, Intel Xeon).", "relaxation with outer waters by B3LYP-D4 in C-PCM water, in PySCF, 7 runs (44 to 61 atoms): 348 to 1,147 s each on 16 vCPUs (AMD EPYC, Intel Xeon).", "def2-TZVPD single points in PySCF, in three functionals in SMD water, 8 runs (58 to 66 atoms): 650 to 1,385 s each on 32 vCPUs (AMD EPYC, Intel Xeon).", "vibrations with outer waters by B3LYP-D4 in C-PCM water, in PySCF, 10 runs (44 to 60 atoms): 1,371 to 3,183 s each on 32 vCPUs (AMD EPYC, Intel Xeon).", "def2-TZVPD single points in PySCF, in three functionals in SMD water, 3 runs (44 atoms): 546 to 598 s each on 16 vCPUs (AMD EPYC, Intel Xeon).", "a search by a learned potential (OrbMol-v2, with a cheap continuum), with single points and forces by B3LYP-D4 in C-PCM water in PySCF (30 atoms): 452 s on 16 vCPUs (AMD EPYC).", "relaxation of the likeliest forms by B3LYP-D4 in C-PCM water, in PySCF (30 atoms): 1,483 s on 16 vCPUs (AMD EPYC).", "def2-TZVPD single points in PySCF, in four functionals in SMD water, and in ωB97M-V also in C-PCM and a vacuum, 3 runs (27 to 30 atoms): 680 to 791 s each on 8 vCPUs (AMD EPYC, Intel Xeon).", "a search for forms with more bound waters by a learned potential (OrbMol-v2, with a cheap continuum), with single points by B3LYP-D4 in C-PCM water in PySCF (30 atoms): 123 s on 8 vCPUs (AMD EPYC).", "relaxation with outer waters by B3LYP-D4 in C-PCM water, in PySCF, 4 runs (60 to 66 atoms): 940 to 1,655 s each on 32 vCPUs (AMD EPYC)."]}